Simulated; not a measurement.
{"formula": "MnS", "space_group": "Fm-3m", "property": "a U for most anions' p and metals' d shells, and the gap", "method": {"name": "ACBN0, starting from the crystal as relaxed in r²SCAN", "program": "Octopus 16.4; Quantum ESPRESSO 7.5", "run_in": "PBEsol+U by ACBN0", "as_run": ["Octopus calculated a U, less its J, for each shell below, from its own orbitals and occupations by ACBN0, self-consistently in PBEsol, starting from the ground state's magnetic order, without spin–orbit coupling and with no atom moved."], "by_quantity": ["band gap: PBEsol with ACBN0's U's"], "in_general": "ACBN0 gives most anions' p shells and most metals' filled or filling d shells a U, from their Hartree–Fock energy, self-consistently in PBEsol without spin–orbit coupling. Its orbitals aren't orthogonalised, which can change gaps by 1 eV. A magnet starts from its ground state's order, and its orbitals' states aren't searched. On 67 crystals, four magnetic, our tests missed measured gaps by 0.5 eV on average, and by up to 2.4. Octopus calculates the U's and the bands, and Quantum ESPRESSO checks the gap with the same U's. Our own scripts read the gaps from them."}, "notes": ["Octopus calculated a U, less its J, for each shell below, from its own orbitals and occupations by ACBN0, self-consistently in PBEsol, starting from the ground state's magnetic order, without spin–orbit coupling and with no atom moved.", "Hubbard U: Mn 3d 9.77 and S 3p 3.24 eV. No other shell gets one. A state counts towards a U by its share on that shell, so the U is smaller, often by half, where the shell's band mixes with another.", "The band edges were sought on the k-mesh, and at the ground state's own edges and nearest valleys."], "structure": {"cell": {"a": 5.169}, "sites": [["Mn", "4a", 0, 0, 0], ["S", "4b", 0.5, 0.5, 0.5]], "relaxed_in": "r²SCAN", "starting_structure": "a measured one from the Crystallography Open Database"}, "values": {"band_gap_by_ACBN0_in_eV": 2.9, "mean_U_of_the_most_electronegative_anion's_p_shell_by_ACBN0_in_eV": 3.2}, "notes_on_the_results": {"notes": ["Band gap: those U's give 2.90 eV (Quantum ESPRESSO, which checks it, gives 2.92 eV). In plain PBEsol, on the same structure, the gap is 0.74 eV.", "Moments in those shells, with the ground state's in atomic spheres after them: Mn 3d 4.70 (4.30) μB."]}, "run_times": {"this_calculation": ["Octopus, PBEsol ACBN0 self-consistent DFT+U ground state with a second run without U (4 atoms, 4×4×4 k-mesh, 22×38×22 real-space grid, spin-polarised): 5.3 min on 16 vCPUs (AMD EPYC)."]}}